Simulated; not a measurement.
{"formula": "LiRhCl4", "space_group": "P2/m", "property": "one free layer's structure and bands, and the energy to peel it off the crystal", "method": {"name": "r²SCAN+rVV10, with HSE06 for the gap that is marked so", "program": "dft", "known_error": "In our tests its exfoliation energies lay within the wide scatter of measurements for three crystals and 35% under the one measurement for a fourth, the gaps of 11 monolayers were on average a fifth narrower than tunnelling spectra give on a substrate (which itself narrows them), and the ionisation energies of three dichalcogenides were within 0.15 eV of the usual values on a substrate, so that with the narrow gaps their affinities came out 0.4 to 0.6 eV too large, while wide-gap BN's ionisation energy was 1.5 eV too small. Those tests were all without HSE06."}, "notes": ["Here k is in the reciprocal vectors of the layer's cell.", "The layer's values leave out spin–orbit coupling.", "The shortest contact between the crystal's layers is Cl–Cl.", "The layer was relaxed with about 14 Å of vacuum between its images, keeping its symmetry, and wasn't tested for distortions or unstable vibrations. Its cell is converged to about 0.3% by its stress, with any steps made between relaxations in fixed cells.", "The space group and the ground state are the bulk crystal's, as are the sizes of the errors in the later notes, though their warnings about the method hold for the layer too.", "The remaining notes are on the crystal's structure and ground state.", "In our tests on compounds of Rh, Ir, Pd, Pt or Au with oxygen or a halogen, the gap in r²SCAN+rVV10 was typically 30 to 50% narrower than HSE06's, which may itself be too wide."], "caution": "Some of these results are doubtful; see the notes after them.", "structure": {"free_layer": {"layer_group_in_its_standard_setting": "p2/m11", "cell": {"a": 3.489, "b": 6.186, "gamma": 90.0}, "columns": ["element", "x", "y", "height_Å"], "atoms": [["Li", 0.0, 0.0, 0.0], ["Rh", 0.5, 0.5, 0.0], ["Cl", 0.0, 0.6417, -1.322], ["Cl", 0.5, 0.1847, -1.313], ["Cl", 0.5, 0.8153, 1.313], ["Cl", 0.0, 0.3583, 1.322]], "relaxed_in": "r²SCAN+rVV10"}, "bulk_crystal": {"cell": {"a": 5.572, "b": 3.499, "c": 6.149, "beta": 90.8}, "sites": [["Li", "1a", 0, 0, 0], ["Rh", "1f", 0, 0.5, 0.5], ["Cl", "2m", 0.2335, 0, 0.6488], ["Cl", "2n", 0.2395, 0.5, 0.1873]], "relaxed_in": "r²SCAN+rVV10", "starting_structure": "a calculated one from the Alexandria database"}}, "values": {"exfoliation_energy_meV_per_Å2": 15.6, "exfoliation_energy_meV_per_atom": 56, "layer_band_gap_eV": 1.41, "layer_gap_is_direct": false, "layer_least_direct_gap_eV": 1.7, "layer_valence_top_at": "Γ", "layer_conduction_bottom_at": "a point near k = (0.24, 0.22)", "layer_band_gap_hse06_eV": 2.65, "layer_ionisation_energy_eV": 6.97, "layer_electron_affinity_eV": 5.56, "layer_magnetic_order": "none", "layer_thickness_between_outermost_nuclei_Å": 2.64, "layer_strain_when_freed_percent": {"least": -0.3, "greatest": 0.6}, "layer_spacing_in_the_crystal_Å": 5.57, "shortest_contact_between_layers_Å": 3.51}, "ground_state": {"method": "r²SCAN+rVV10", "program": "dft", "energy_above_hull_meV_per_atom": 27, "magnetic_order": "none"}, "notes_on_the_results": {"notes": ["Where the edges lie is less sure than the gap, since other valleys may come close.", "In HSE06, by the DFT code, at the same positions and without spin–orbit coupling, the layer's gap is 2.65 eV, indirect by 0.40 eV. The crystal's gap in HSE06 is 2.73 eV."]}, "run_times": {"this_property": ["r²SCAN+rVV10 single point, 11 runs (6 atoms): from 8 s to 18 s (both of those: 140 k-points) on 4 vCPUs (Intel Xeon), summing to 2.0 min.", "r²SCAN+rVV10 relaxation in a fixed cell, 4 runs (6 atoms, 28 k-points, cell with vacuum, 4 steps): 14 to 21 s each on 4 vCPUs (Intel Xeon), summing to 66 s.", "r²SCAN+rVV10 single point with band energies (6 atoms, 28 k-points, bands at 67 k-points, cell with vacuum): 9 s on 16 vCPUs (Intel Xeon).", "r²SCAN+rVV10 single point with band energies, 2 runs (6 atoms, 28 k-points, cell with vacuum): 24 s (bands at 15 k-points) and 25 s (bands at 40 k-points) on 4 vCPUs (Intel Xeon).", "HSE06 single point with band energies (6 atoms, 70 k-points, bands at 6 k-points): 30 s on 32 vCPUs (Intel Xeon).", "HSE06 single point with band energies (6 atoms, 128 k-points, bands at 2 k-points): 8 s on 16 vCPUs (AMD EPYC).", "Together these used 36 vCPU-minutes."]}}